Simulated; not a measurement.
{"formula": "Ta3W", "space_group": "Fm-3m", "property": "dilute substitutional solute", "of": {"solute": "Mn"}, "method": {"name": "r²SCAN supercell, relaxed in a fixed cell and corrected for its strain", "program": "dft", "known_error": "In pure non-magnetic metals, plain r²SCAN missed 22 measured heats of solution by 0.13 eV on average and up to 0.5, 32 changes of volume by 0.6 Å³ and up to 3.8, with transition metals' the worst, and 18 bindings with a vacancy by 0.07 eV and up to 0.2, and all three heats at saturation were 0.3 to 0.7 eV too high; no compound was checked."}, "notes": ["One atom of Mn took the place of one of Ta or W in a supercell of 64 atoms that repeats every 11.3 Å, and the atoms were relaxed in the fixed cell. Each of three unlike sites was calculated.", "No site between the atoms was calculated. Each relaxation kept its starting symmetry, so a lower form with less would have been missed. Zero-point motion and the entropy of vibrations are left out.", "An element's sites are numbered in the order in which the structure lists them.", "The values leave out spin–orbit coupling."], "caution": "The crystal's structure or ground state is in some doubt; see the notes after the results.", "values": {"replaces": "Ta", "site": ["Ta", "4a", 0, 0, 0], "heat_of_solution_from_its_element_eV": 0.18, "chemical_potential_of_the_replaced_atom_for_that_heat_from_its_element_eV": -0.01, "heat_of_solution_at_saturation_eV": 0.43, "change_of_volume_Å3_per_solute_atom": -4.2, "solute_moment_μB": 3.1}, "structure": {"cell": {"a": 6.526}, "sites": [["Ta", "4a", 0, 0, 0], ["Ta", "8c", 0.25, 0.25, 0.25], ["W", "4b", 0.5, 0.5, 0.5]], "relaxed_in": "r²SCAN", "starting_structure": "an ordered model of a disordered alloy, made by putting other elements into a structure from the Materials Project or the Crystallography Open Database and relaxing it with the learned potential PET-OMat"}, "ground_state": {"method": "r²SCAN", "program": "dft", "energy_above_hull_meV_per_atom": 24, "magnetic_order": "none"}, "notes_on_the_results": {"notes": ["Its heat of solution on Ta1 is 0.18 eV, counted from antiferromagnetic δ-Mn (space group Im-3m, lower in r²SCAN than its usual form). That is for the growth of the host that favours the solute most, with a chemical potential, counted from the element at 0 K, of −0.01 eV for Ta, in equilibrium with solid Ta₂W from Alexandria. It would be 0.24 eV on W and 0.68 eV on Ta2, in the growth that favours each. At saturation the heat on Ta1 is 0.43 eV, with chemical potentials, counted from the elements at 0 K, of −0.25 eV for Mn and −0.01 eV for Ta, in equilibrium with solid Ta₂W from Alexandria and solid TaMn (structure by analogy). That heat depends on how stable solid Ta₂W and solid TaMn really are, for which only a predicted structure was used. The higher that is, the less dissolves. The host lies 22 meV per atom above its competing phases, which set the chemical potentials. Its own atoms' are on average that much higher, and one element's may be several times that, which would shift the heats.", "Relaxing moves the nearest atoms: 8 Ta by 0.01 Å inwards on average; 6 W by 0.02 Å inwards on average. By the cell's stress and the host's bulk modulus, each atom of Mn would shrink the crystal by 4.2 Å³, or 24% of a mean atom's volume. The Mn has a moment of 3.11 μB. A real solute's may fluctuate or be screened, which this calculation can't show, and its size and heat depend on it. The cell has a net moment of 1.74 μB, along the solute's.", "The remaining notes are on the crystal's structure and ground state.", "The crystal lies 24 meV per atom above another structure of this formula, one from Alexandria in space group Immm."]}, "run_times": {"this_property": ["Choice of a supercell: 2 s on 16 vCPUs (Intel Xeon).", "r²SCAN single point, 3 runs (4 atoms, 2,000 k-points): 4 to 6 s each on 4 vCPUs (AMD EPYC), summing to 15 s.", "r²SCAN single point, 6 runs (64 atoms, spin-polarised): from 46 s (3×3×3 k-mesh) to 2.7 min (5×5×5 k-mesh) on 16 vCPUs (AMD EPYC), summing to 8.8 min.", "r²SCAN relaxation in a fixed cell, 9 runs (64 atoms, 3×3×3 k-mesh): from 25 s (3 steps) to 3.0 min (spin-polarised, 5 steps) on 16 vCPUs (AMD EPYC), summing to 8.5 min.", "Together these used 4.6 vCPU-hours.", "Its runs, timed or not, include those on the perfect crystal, but not any shared ones behind its elements' energies and its competing phases."]}}